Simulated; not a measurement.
{"formula": "NiGe", "space_group": "Pnma", "property": "dilute substitutional solute", "of": {"solute": "Fe"}, "method": {"name": "r²SCAN supercell, relaxed in a fixed cell and corrected for its strain", "program": "dft", "known_error": "In pure non-magnetic metals, plain r²SCAN missed 22 measured heats of solution by 0.13 eV on average and up to 0.5, 32 changes of volume by 0.6 Å³ and up to 3.8, with transition metals' the worst, and 18 bindings with a vacancy by 0.07 eV and up to 0.2, and all three heats at saturation were 0.3 to 0.7 eV too high; no compound was checked."}, "notes": ["One atom of Fe took the place of one of Ni or Ge in a supercell of 64 atoms that repeats every 10.5 Å, and the atoms were relaxed in the fixed cell. Each of two unlike sites was calculated.", "No site between the atoms was calculated. Each relaxation kept its starting symmetry, so a lower form with less would have been missed. Zero-point motion and the entropy of vibrations are left out."], "values": {"replaces": "Ni", "heat_of_solution_from_its_element_eV": 0.23, "chemical_potential_of_the_replaced_atom_for_that_heat_from_its_element_eV": -0.53, "heat_of_solution_at_saturation_eV": 0.33, "change_of_volume_Å3_per_solute_atom": 0.6, "solute_moment_μB": 1.8}, "structure": {"cell": {"a": 5.317, "b": 3.443, "c": 5.807}, "sites": [["Ni", "4c", 0.0049, 0.25, 0.1924], ["Ge", "4c", 0.1906, 0.25, 0.5857]], "relaxed_in": "r²SCAN", "starting_structure": "a measured one from the Crystallography Open Database"}, "ground_state": {"method": "r²SCAN", "program": "dft", "energy_above_hull_meV_per_atom": 0, "magnetic_order": "none"}, "notes_on_the_results": {"notes": ["Its heat of solution on Ni is 0.23 eV, counted from ferromagnetic bcc Fe (space group Im-3m). That is for the growth of the host that favours the solute most, with a chemical potential, counted from the element at 0 K, of −0.53 eV for Ni, in equilibrium with elemental Ge. It would be 1.18 eV on Ge, in the growth that favours each. At saturation the heat on Ni is 0.33 eV, with chemical potentials, counted from the elements at 0 K, of −0.10 eV for Fe and −0.53 eV for Ni, in equilibrium with elemental Ge and solid Fe₃Ge from the Materials Project. The higher that is, the less dissolves. r²SCAN puts the magnetic metal Fe too low in energy beside many of its compounds, so a heat that is counted from it may be some tenths of an eV too high, above all where the solute loses its moment.", "Relaxing moves the nearest atoms: 6 Ge by under 0.01 Å on average; 2 Ni by 0.02 Å outwards on average. By the cell's stress and the host's bulk modulus, each atom of Fe would swell the crystal by 0.6 Å³, or 5% of a mean atom's volume. The Fe has a moment of 1.82 μB. A real solute's may fluctuate or be screened, which this calculation can't show, and its size and heat depend on it."]}, "run_times": {"this_property": ["Choice of a supercell: 3 s on 16 vCPUs (Intel Xeon).", "r²SCAN single point, 6 runs: from 8 s (8 atoms, 1,536 k-points) to 6.4 min (64 atoms, 192 k-points, spin-polarised) on 16 vCPUs (AMD EPYC), summing to 11 min.", "r²SCAN single point (64 atoms, 192 k-points, spin-polarised): 5.6 min on 32 vCPUs (AMD EPYC).", "r²SCAN relaxation in a fixed cell, 6 runs (64 atoms, 3×3×3 k-mesh): from 61 s (4 steps) to 4.7 min (spin-polarised, 6 steps) on 16 vCPUs, summing to 14 min.", "Together these used 9.7 vCPU-hours.", "Its runs, timed or not, include those on the perfect crystal, but not any shared ones behind its elements' energies and its competing phases."]}}